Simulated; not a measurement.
{"formula": "Mg2CdO3", "space_group": "P-3m1", "property": "surface energy and band edges", "of": {"face": "(1 0 -1 2)", "termination": "Mg2CdO3, with Mg2CdO3 at 2.19 Å beneath it as cut"}, "method": {"name": "r²SCAN on a slab, with HSE06 for the band edges that are marked so", "program": "our DFT code", "known_error": "In our tests on ten faces, ionisation energies were on average 0.4 eV off in HSE06 and 0.8 in r²SCAN, and up to 1.1 and 1.7 too low (MgO), and seven faces' affinities 0.3 and 0.4 eV off on average, and up to 0.9 and 1.2; the surface energy is untested."}, "notes": ["The band edges are the crystal's own, and leave out the face's states in the gap.", "The cut breaks 13.9 Mg–O (2.12 to 2.15 Å) and 6.9 Cd–O (2.32 Å) bonds per nm², for the two new faces together.", "The slab is bare and stoichiometric. A learned potential (PET-OMat) chose its cut and starting positions, from which r²SCAN relaxed it, with its middle held. A reconstruction may have been missed.", "The remaining notes are on the crystal's structure and ground state.", "The gap in r²SCAN is typically 20 to 30% too narrow, by our tests."], "structure": {"cell": {"a": 3.08, "c": 7.702}, "sites": [["Mg", "2d", "1/3", "2/3", 0.344], ["Cd", "1a", 0, 0, 0], ["O", "1b", 0, 0, 0.5], ["O", "2d", "1/3", "2/3", 0.8055]], "relaxed_in": "r²SCAN", "starting_structure": "a calculated one from the Open Quantum Materials Database", "slab": {"atoms": 48, "thickness_A": 17.5, "surface_cell": {"a": 3.08, "b": 9.37, "gamma": 90.0}}}, "values": {"surface_energy_J_per_m2": 0.89, "ionisation_energy_eV": 5.23, "electron_affinity_eV": 2.5, "ionisation_energy_hse06_eV": 5.84, "electron_affinity_hse06_eV": 2.19, "gap_at_face_eV": 2.53, "empty_surface_states_below_conduction_bottom_eV": 0.2, "tensile_surface_stress_averaged_over_directions_N_per_m": 3.5, "outer_atoms_move_out_from_slab_middle_A": {"O": {"least": -0.07, "greatest": 0.07}, "Mg": -0.1, "Cd": 0.13}}, "ground_state": {"method": "r²SCAN", "program": "our DFT code", "energy_above_hull_meV_per_atom": 53, "magnetic_order": "none"}, "repeats": [{"of": "a slab", "report": ["VASP repeated this slab, with its atoms where our DFT code left them. Its figures, with our DFT code's in brackets, are: surface energy 0.89 J/m² (0.89 J/m²); surface stress 3.5 N/m (3.5 N/m); ionisation energy 5.21 eV (5.23 eV); electron affinity 2.49 eV (2.50 eV).", "Its runs were for 2 slabs together."]}], "run_times": {"this_property": ["The learned potential PET-OMat, first guess at the structure, which DFT may not use (6 atoms): 9 s on 4 vCPUs (Intel Xeon).", "The learned potential PET-OMat, screening and relaxations of candidate slabs, 3 runs (at most 128 atoms): from 40 s (1 face) to 3.3 min (13 faces) on 16 vCPUs (AMD EPYC), summing to 4.7 min.", "Our DFT code, r²SCAN relaxation in a fixed cell (30 atoms, 12 k-points, cell with vacuum, 4 steps): 36 s on 4 vCPUs (Intel Xeon Platinum 8488C).", "Our DFT code, r²SCAN single point, 2 runs: 5 s (6 atoms, 231 k-points) and 34 s (30 atoms, 21 k-points, cell with vacuum) on 4 vCPUs.", "Our DFT code, r²SCAN relaxation in a fixed cell, 7 runs (cell with vacuum): from 12 s (30 atoms, 18 k-points, 4 steps) to 39 s (84 atoms, 6 k-points, 5 steps) on 16 vCPUs (AMD EPYC), summing to 3.0 min.", "Our DFT code, r²SCAN single point, 9 runs (cell with vacuum): from 10 s (60 atoms, 4 k-points) to 48 s (84 atoms, 12 k-points) on 16 vCPUs, summing to 3.6 min.", "Our DFT code, r²SCAN single point, 5 runs: from 8 s (6 atoms, 189 k-points) to 21 s (30 atoms, 21 k-points, cell with vacuum) on 4 vCPUs (AMD EPYC), summing to 73 s.", "Our DFT code, r²SCAN single point with band energies, 4 runs (cell with vacuum): from 23 s (42 atoms, 21 k-points, bands at 28 k-points) to 90 s (84 atoms, 12 k-points, bands at 20 k-points) on 16 vCPUs (AMD EPYC), summing to 3.4 min.", "Our DFT code, r²SCAN single point with band energies (6 atoms, 144 k-points, bands at 1 k-point): 5 s on 4 vCPUs (AMD EPYC).", "Our DFT code, HSE06 single point with band energies (6 atoms, 144 k-points, bands at 3 k-points): 7 s on 16 vCPUs (AMD EPYC).", "Our DFT code, HSE06 single point, 4 runs (cell with vacuum): from 25 s (30 atoms, 8 k-points) to 56 s (60 atoms, 4 k-points) on 16 vCPUs (AMD EPYC), summing to 2.8 min.", "Together these used 4.9 vCPU-hours.", "These runs were for 4 cuts of its faces together."]}}